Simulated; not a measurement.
{"formula": "Sr5MnN5", "space_group": "C2/m", "property": "band gap and magnetic moments under pressure", "method": {"name": "r²SCAN, from cells of slightly less and more volume with the shape and atoms relaxed, at 0 K", "program": "dft", "known_error": "In our tests of r²SCAN on nine mostly stiff crystals without moments, the gap's dE/d ln V was on average 1.0 eV from the measured one and its dE/dP 7 meV per GPa, though a soft crystal's error per GPa can be many times that, and those tests say nothing of a magnet's slopes."}, "notes": ["The remaining notes are on the crystal's structure and ground state.", "r²SCAN can choose the wrong magnetic order, or give one to a crystal that really has none."], "caution": "Some of these results are doubtful; see the notes after them.", "values": {"gap_slope_with_pressure_meV_per_GPa": 7.3, "gap_slope_with_log_volume_eV": -0.34, "least_direct_gap_slope_with_log_volume_eV": -0.56, "log_moment_slope_with_log_volume": 1.47, "hydrostatic_bulk_modulus_GPa": 47.0}, "structure": {"cell": {"a": 9.985, "b": 11.165, "c": 8.908, "beta": 110.56}, "sites": [["Sr", "4i", 0.0741, 0, 0.1986], ["Sr", "4i", 0.3354, 0, 0.0101], ["Sr", "4i", 0.3892, 0, 0.6135], ["Sr", "8j", 0.1733, 0.2685, 0.7584], ["Mn", "4g", 0, 0.2432, 0], ["N", "4i", 0.3432, 0, 0.3152], ["N", "8j", 0.0659, 0.3322, 0.169], ["N", "8j", 0.1326, 0.1487, 0.9868]], "relaxed_in": "r²SCAN", "starting_structure": "a guess, made by putting other elements into another crystal's structure, and relaxing or resizing it with learned potentials"}, "ground_state": {"method": "r²SCAN", "program": "dft", "energy_above_hull_meV_per_atom": 0, "band_gap_eV": 0.07, "magnetic_order": "antiferromagnetic"}, "notes_on_the_results": {"notes": ["With 1% less and more volume (steps of 0.01 in ln V), and the shape and atoms relaxed, in the same magnetic order, the pressure changes by +0.48 and −0.46 GPa, which is a bulk modulus of 47.0 GPa. Each 1% of volume changes a by 0.30%, b by 0.22% and c by 0.49%, and the angles too.", "The r²SCAN gap changes by +4 meV when squeezed and by −3 meV when stretched, so dE/d ln V is −0.34 eV and dE/dP is 7.3 meV per GPa.", "The least direct gap changes by +6 meV when squeezed and by −5 meV when stretched, so its dE/d ln V is −0.56 eV and its dE/dP is 11.8 meV per GPa.", "The integral of the spin density's size, which is 0.14 μB per atom, changes by −1.46% when squeezed and by +1.48% when stretched, so d ln m/d ln V is 1.47.", "A slope of under 1 eV in the volume is within the method's error, so even its sign is unsure.", "The remaining notes are on the crystal's structure and ground state.", "Calculated moments can open a gap as narrow as this crystal's in one that is really a metal, as r²SCAN's do in TaSe₂, though a real gap may also be wider."]}, "run_times": {"this_property": ["r²SCAN relaxation in a fixed cell, 7 runs (44 atoms, 120 k-points, spin-polarised): from 2.6 min (1 step) to 6.8 min (5 steps) on 16 vCPUs, summing to 32 min.", "r²SCAN single point with band energies, 3 runs (44 atoms, 120 k-points, bands at 109 k-points, spin-polarised): 3.8 to 6.4 min each on 16 vCPUs, summing to 14 min.", "Together these used 12 vCPU-hours."]}}